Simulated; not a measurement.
{"formula": "Ba4Zr3O10", "space_group": "I4/mmm", "property": "elastic stiffness", "method": {"name": "r²SCAN, from the stresses under strains of about 1% with the atoms relaxed, at 0 K", "program": "dft", "known_error": "In our tests of r²SCAN on semiconductors and insulators without moments, the bulk modulus was typically 6% from the measured one (167 crystals), and the shear modulus 4%, mostly too high (57)."}, "notes": ["The constants are the independent ones, in Voigt's notation, with x along a and y in the plane of a and b.", "The first three moduli are a polycrystal's, as Hill's means of Reuss's and Voigt's bounds, and they give the sound speeds and the Debye temperature. The hydrostatic bulk modulus is a single crystal's, in the limit of zero pressure. The minimum conductivity is Cahill's estimate of what vibrations alone would carry in the same solid fully disordered, at high temperature, and isn't the crystal's.", "An elastically stable crystal can still have unstable vibrations.", "The remaining notes are on the crystal's structure and ground state.", "The gap in r²SCAN is typically 20 to 30% too narrow, by our tests."], "structure": {"cell": {"a": 4.204, "c": 30.258}, "sites": [["Ba", "4e", 0, 0, 0.2963], ["Ba", "4e", 0, 0, 0.4311], ["Zr", "2a", 0, 0, 0], ["Zr", "4e", 0, 0, 0.1399], ["O", "4c", 0, 0.5, 0], ["O", "4e", 0, 0, 0.0695], ["O", "4e", 0, 0, 0.2089], ["O", "8g", 0, 0.5, 0.139]], "relaxed_in": "r²SCAN", "starting_structure": "a calculated one from the Alexandria database"}, "values": {"bulk_modulus_GPa": 138, "shear_modulus_GPa": 77.0, "young_modulus_GPa": 195, "poisson_ratio": 0.26, "elastically_stable": true, "elastic_constants_GPa": {"C11": 276, "C12": 72.0, "C13": 76.0, "C33": 244, "C44": 61.6, "C66": 78.8}, "density_g_per_cm3": 6.1, "hydrostatic_bulk_modulus_GPa": 138, "bulk_modulus_bounds_GPa": [138, 138], "shear_modulus_bounds_GPa": [75.5, 78.5], "universal_anisotropy_index": 0.2, "bulk_over_shear_modulus": 1.79, "young_moduli_along_x_y_z_GPa": [243, 243, 211], "linear_compressibilities_along_x_y_z_per_TPa": [2.29, 2.29, 2.67], "longitudinal_sound_speed_km_per_s": 6.28, "transverse_sound_speed_km_per_s": 3.55, "mean_sound_speed_km_per_s": 3.95, "debye_temperature_K": 469, "minimum_lattice_thermal_conductivity_W_per_m_K": 1.2}, "ground_state": {"method": "r²SCAN", "program": "dft", "energy_above_hull_meV_per_atom": 0, "magnetic_order": "none"}, "run_times": {"this_property": ["r²SCAN relaxation in a fixed cell for the elastic constants, 5 runs (17 atoms, 81 k-points): from 16 s (5 steps) to 67 s (8 steps) on 16 vCPUs (AMD EPYC), summing to 3.9 min."]}}